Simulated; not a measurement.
{"fragment": "RuOCp", "formula": "RuC5H5O", "abbreviations": {"Cp": "cyclopentadienyl, C5H5"}, "face": "Ru(10-15)", "about": "Part of a network of reactions for the thermal atomic layer deposition of Ru on itself. The slab was cut from the crystal at rev-vdW-DF2's lattice (a = 2.711, c = 4.276 Å), and is 7.2 Å thick, with its lowest 50% of atoms held. It has narrow (0001) terraces, between steps of both close-packed sorts. In rev-vdW-DF2's tests of this slab with Cl, CO and an adatom, a finer k-mesh than the energies' moved an energy of adsorption by up to 0.01 eV (0.6%), a wider cell (where the site was the same) by 0.01 eV (0.6%), and more held layers by 0.13 eV (7.0%), where the percentages are of those energies' mean size.", "method": "Plane-wave PAW DFT. rev-vdW-DF2 made the structures and vibrations, from starts that learned potentials proposed, and r²SCAN+rVV10, optB88-vdW and RPBE are single points on those structures. optB88-vdW is close kin to rev-vdW-DF2, so their agreement shows little, and RPBE has no dispersion, so it binds large fragments too weakly. A star marks what is adsorbed. Each fragment is alone in its cell on a clean face, where a film that grows is crowded and rough. Energies are electronic, with no zero-point energy unless they say so. The slab is Ru80, with its lowest 40 atoms held, in a cell of 1.35 nm² by 25 Å, with a dipole correction. Its k-mesh is 2×2 shifted for structures and 3×3 for energies, which are extrapolated from a Gaussian smearing of 0.2 eV. Each energy had a search for lower electronic states. rev-vdW-DF2's also tested for a magnet, and the other methods have spin only where it found one. Free molecules and solids were relaxed in rev-vdW-DF2 too, in cells and meshes of their own, and each method has one cutoff for them and the slab. Atoms count as bonded within 1.22 times the sum of their covalent radii plus 0.1 Å, and hollows of different stacking aren't told apart. Wavenumbers are with the slab held still, so by the reduced mass the stretch of a bond to one of its atoms is too low, by up to about half where that atom is much the lighter.", "search": "The learned potential PET-MAD relaxed 112 starts, which were made by docking it at random sites. It then tried 96 changes to the lowest. Another learned potential relaxed 144 more starts. DFT relaxed 5 of the proposed structures.", "known_errors": ["Against 9 binding energies of H, O and small molecules on Ru, Rh and Ir, derived from measurements, the mean absolute error was 0.33 eV (29% of the mean size) in rev-vdW-DF2, 0.49 (43%) in r²SCAN+rVV10, 0.33 (29%) in optB88-vdW and 0.29 (25%) in RPBE. In rev-vdW-DF2, all of them were too strong. RPBE's error is mostly that of NH₃ and two alkanes, which it binds too weakly or not at all. In rev-vdW-DF2, 7 differences between them of over 0.2 eV (0.61 on average) were 25% off, and 100% had the right sign. So rev-vdW-DF2 missed our pass mark (0.2 eV and 25%, with differences under 50% off and 85% right in sign). Trends between faces are barely tested. No measured case had a halogen, a precursor or a large ligand, or was on Mo or a compound.", "In all 26 whole reactions that were checked against tabulated enthalpies (of metal halides, carbonyls and RuO₄), all four methods put the way from the gaseous precursor to the film too far uphill, by a mean 1.6 to 1.9 eV a molecule (47% to 57% of the mean size). Their spread doesn't show this error, and how it's shared among the steps is unknown.", "A random 75 early fragments were searched again, about three times as hard and from another seed. In rev-vdW-DF2 that found a state over 0.1 eV lower (3% of a mean formation energy) in 6 of them, by at most 0.8 eV. The larger ones among them had had about 50 to 65 starts on PET-MAD, where later ones have 112."], "first_starts_that_became_something_else_on_PET-MAD": {"Ru(Cp)* + O*": 4, "Ru(cyclo[CHCHCHCHCHO])*": 1, "RuHO(cyclo[CCHCHCHCH])*": 1}, "formation_energy_eV": {"reaction": "Ru(solid) + 5 CH4(g) + H2O(g) → RuO(Cp)* + 8.5 H2(g)", "rev-vdW-DF2": 3.41, "r²SCAN+rVV10": 3.84, "optB88-vdW": 3.4, "RPBE": 5.44, "range": "2.04 eV, 51% of their mean size (0.44 eV without RPBE)", "signs": "agree"}, "in_rev-vdW-DF2": {"bonded": "Ru to 5 Ru; C to 1 Ru (×4); O to 1 Ru", "bonds_to_the_slab_Å": {"Ru1–Ru(s)": [2.49, 2.49, 2.56, 2.65, 2.65], "C4–Ru(s)": [2.34], "C6–Ru(s)": [2.25], "C8–Ru(s)": [2.25], "C10–Ru(s)": [2.34], "O12–Ru(s)": [1.98]}, "own_bonds_Å": {"Ru1–C2": 2.16, "C2–C4": 1.46, "C4–C6": 1.43, "C6–C8": 1.47, "C2–C10": 1.46, "C8–C10": 1.43, "Ru1–O12": 1.9}, "bader_charge_e": -0.62, "bader_charges_e": {"Ru1": 0.48, "C2": -0.13, "C4": -0.12, "C6": -0.12, "C8": -0.12, "C10": -0.12, "O12": -0.82}, "work_function_eV": {"clean": 4.87, "with_it": 4.47}, "d_band_centre_of_the_bonded_atoms_when_clean_eV": -1.45, "largest_move_of_a_slab_atom_Å": 0.13, "wavenumbers_cm-1": "74 99 105 127 183 185 198 285 292 366 374 579 597 616 741 746 765 766 777 857 860 933 952 998 1026 1035 1226 1287 1289 1348 1364 3079 3095 3103 3112 3117", "poses_and_their_eV_above_it_on_the_structures_mesh": [["Ru to 5 Ru; C to 1 Ru (×4); O to 1 Ru", 0.0], ["Ru to 5 Ru; C to 1 Ru (×4); O to 2 Ru", 0.06], ["Ru to 5 Ru; C to 1 Ru (×2); C to 2 Ru; O to 2 Ru", 0.26], ["Ru to 5 Ru; C to 1 Ru (×3); O to 2 Ru", 0.34], ["Ru to 5 Ru; C to 1 Ru; H to 1 Ru; O to 2 Ru", 0.56]], "structure_Å": "Ru1 0.00 0.00 0.50; C2 0.93 0.10 2.45; H3 0.08 0.01 3.12; C4 1.64 1.36 2.23; H5 1.27 2.32 2.56; C6 3.01 1.07 1.91; H7 3.84 1.76 2.07; C8 3.17 -0.40 1.91; H9 4.13 -0.89 2.07; C10 1.90 -0.97 2.23; H11 1.74 -2.00 2.56; O12 -1.73 -0.19 1.27; Ru(s) -0.16 1.43 -1.53; Ru(s) 0.15 -1.43 -1.53; Ru(s) -2.28 -0.25 -0.63; Ru(s) 2.05 1.57 -0.06; Ru(s) 2.34 -1.09 -0.06"}, "notes_on_the_results": {"doubts": ["It has a ring that lies on the slab, and holds its Ru by only one carbon, so it's well on the way to splitting."]}, "run_times": ["a search for a fragment's poses with the learned potential PET-MAD (92 atoms): 1,538 s on 16 vCPUs (Intel Xeon).", "relaxations with a learned potential, and not DFT (92 atoms): 33 s on one shared H100.", "rev-vdW-DF2 relaxation of a slab, 6 runs (80 to 92 atoms): 45 to 577 s each on 16 vCPUs (AMD EPYC, Intel Xeon).", "rev-vdW-DF2 single point on a slab, with a search for lower electronic states, 4 runs (80 to 92 atoms): 31 to 592 s each on 16 vCPUs (AMD EPYC).", "r²SCAN+rVV10 single point on a slab, with a search for lower electronic states, 2 runs (80 to 92 atoms): 170 to 275 s each on 16 vCPUs (AMD EPYC).", "optB88-vdW single point on a slab, with a search for lower electronic states, 2 runs (80 to 92 atoms): 45 to 89 s each on 16 vCPUs (AMD EPYC).", "RPBE single point on a slab, with a search for lower electronic states, 2 runs (80 to 92 atoms): 39 to 139 s each on 16 vCPUs (AMD EPYC, Intel Xeon).", "rev-vdW-DF2 force constants of an adsorbate by finite differences in the DFT code, 2 runs (92 atoms): 1,262 to 2,581 s each on 16 vCPUs (Intel Xeon)."]}